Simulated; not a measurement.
{"formula": "Ni5Sn", "space_group": "Cmmm", "property": "relaxed structure and formation energy", "method": {"name": "r²SCAN", "program": "dft", "known_error": "On magnetic metals in our tests, it missed measured formation enthalpies by 0.08 eV per atom and volumes by 2% on average. Its competing phases and elements may have used any of our builds. Put on one zero, their energies agreed within 0.13 meV per atom in nine of ten, but about one magnetic run in fifty ended in another state."}, "notes": ["A learned potential took the relaxation's first steps, and DFT finished it. No distortion of lower symmetry was looked for, except any that an order of spins or orbitals brings, so the crystal may be unstable against one.", "The values with spin–orbit coupling rest on a further run, with no atom moved and the spins started along c. All the others leave it out.", "The hull is built from a list of measured and predicted phases of these elements, in the same method. Most of those were relaxed by a learned potential and then loosely by DFT, which in a few left the potential's cell as it was.", "In our tests the cohesive energies of 22 transition metals missed by 0.4 eV per atom on average, and a compound carries its elements' errors in proportion.", "The states at the Fermi level are averaged over about 0.1 eV.", "A label such as Ni1 counts that element's sites, in the structure's order.", "The formation energy is relative to ferromagnetic fcc Ni and grey Sn.", "r²SCAN puts grey tin, the reference for Sn, about 0.1 eV per atom too far below white tin, the metal (against the real difference in Mehl et al., arXiv:2010.07168). So a metal's formation energy can be about 0.1 eV too high for each Sn atom, as our fit to measured intermetallics also finds, with a wide scatter. That changes its energy above the hull only where elemental Sn is a competing phase.", "r²SCAN can give a metal moments that are too large, or that the real one lacks, and can choose the wrong order."], "structure": {"cell": {"a": 3.669, "b": 10.74, "c": 3.626}, "sites": [["Ni", "2a", 0, 0, 0], ["Ni", "4i", 0, 0.325, 0], ["Ni", "4j", 0, 0.1723, 0.5], ["Sn", "2c", 0.5, 0, 0.5]], "relaxed_in": "r²SCAN", "before_relaxation": {"source": "a calculated one from the Alexandria database", "space_group": "Cmmm", "cell": {"a": 3.714, "b": 10.793, "c": 3.675}, "sites": [["Ni", "2a", 0, 0, 0], ["Ni", "4i", 0, 0.3256, 0], ["Ni", "4j", 0, 0.1727, 0.5], ["Sn", "2c", 0.5, 0, 0.5]]}}, "values": {"formation_energy_eV_per_atom": -0.038, "energy_above_hull_meV_per_atom": 51, "cohesive_energy_eV_per_atom": 4.46, "band_gap_eV": 0.0, "states_at_fermi_level_per_eV_per_atom": 0.98, "unenhanced_sommerfeld_coefficient_mJ_per_K2_per_mol_of_atoms": 2.3, "density_g_per_cm3": 9.58, "volume_Å3_per_atom": 11.91, "magnetic_order": "ferromagnetic", "kind_of_order_is_decided_in_this_method": true, "net_moment_μB_per_formula_unit": 2.07, "formation_energy_with_spin_orbit_eV_per_atom": -0.038, "band_gap_with_spin_orbit_eV": 0.0, "states_at_fermi_level_with_spin_orbit_per_eV_per_atom": 0.95, "dimensions_of_bonding": 3, "is_polar": false, "nearest_neighbours_Å": {"Ni–Ni": 2.44, "Ni–Sn": 2.58}, "neighbours": {"Ni1": "4 Sn at 2.58 Å and 8 Ni (4 at 2.59 and 4 at 2.63 Å) [cuboctahedron]", "Ni2": "10 Ni (4 at 2.44, 4 at 2.58 and 2 at 2.63 Å) and 2 Sn at 2.61 Å [cuboctahedron]", "Ni3": "10 Ni at 2.44 to 2.59 Å and 2 Sn at 2.61 Å [cuboctahedron]", "Sn": "12 Ni (4 at 2.58 and 8 at 2.61 Å) [cuboctahedron]"}, "shortest_distances_of_other_pairs_Å": {"Sn–Sn": 3.63}, "lowest_mixture_of_other_formulas": [{"formula": "Ni", "share_of_atoms": 0.583}, {"formula": "Ni3Sn2", "space_group": "Pnma", "share_of_atoms": 0.417, "formation_energy_eV_per_atom": -0.215, "structure_is_from": "the Materials Project"}], "energy_above_that_mixture_meV_per_atom": 51}, "notes_on_the_results": {"notes": ["Another structure of this formula, one from OQMD in space group C2/m, lies 5 meV per atom above the crystal, which counts as a tie, and has nearly the same volume."]}, "run_times": {"relaxation_and_ground_state": ["The learned potential PET-OMat, first guess at the structure, which DFT may not use (6 atoms): 8 s on 4 vCPUs (AMD EPYC).", "r²SCAN single point, 21 runs: from 12 s (6 atoms, 144 k-points, spin-polarised) to 60 s (12 atoms, 240 k-points, spin-polarised, light settings) on 4 vCPUs (Intel Xeon), summing to 11 min.", "r²SCAN single point, 13 runs (12 atoms, spin-polarised): from 6 s (240 k-points, light settings) to 27 s (270 k-points, light settings) on 16 vCPUs, summing to 2.7 min.", "r²SCAN relaxation, 4 runs (spin-polarised, 5 steps): from 9 s (6 atoms, 1,200 k-points) to 19 s (12 atoms, 270 k-points) on 16 vCPUs, summing to 55 s.", "r²SCAN single point with band energies (6 atoms, 1,344 k-points, bands at 485 k-points, spin-polarised): 13 s on 16 vCPUs (AMD EPYC).", "r²SCAN single point with density of states (6 atoms, 256 k-points, 2,048-point k-mesh for the density of states, spin-polarised): 8 s on 16 vCPUs (AMD EPYC).", "r²SCAN+SOC single point with density of states (6 atoms, 256 k-points, 2,048-point k-mesh for the density of states): 20 s on 16 vCPUs (AMD EPYC).", "Together these used 1.9 vCPU-hours."]}}